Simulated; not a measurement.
{"formula": "Si2ON2", "space_group": "Cmc2_1", "property": "relaxed structure and ground state", "method": {"name": "BEEF-vdW", "program": "VASP 6.6.1", "in_general": "The crystal is relaxed with density functional theory in VASP, a plane-wave PAW code, using BEEF-vdW, a nonlocal van der Waals functional that was trained on molecules, solids and surfaces, with spin. DFT starts from a learned potential's guess (PET-MAD or PET-OMat) where that lies near the starting structure, and from the starting structure too where the guess goes far. A few collinear magnetic orders are tried wherever a moment survives, and the relaxation keeps the starting symmetry unless such an order lowers it. All this is at 0 K, for perfectly ordered crystals, without zero-point energy, spin–orbit coupling or a Hubbard U. VASP gives the energies, forces and stresses, and our own optimiser moves the atoms and the cell, with the stress corrected for the finite cutoff."}, "structure": {"cell": {"a": 8.939, "b": 5.517, "c": 4.883}, "sites": [["Si", "8b", 0.1765, 0.1518, 0], ["O", "4a", 0, 0.2165, 0.0531], ["N", "8b", 0.2172, 0.1241, 0.6551]], "relaxed_in": "BEEF-vdW", "starting_structure": "a measured one from the Crystallography Open Database", "before_relaxation": {"space_group": "Cmc2_1", "cell": {"a": 8.872, "b": 5.492, "c": 4.849}, "sites": [["Si", "8b", 0.1768, 0.1511, 0], ["O", "4a", 0, 0.2127, 0.0515], ["N", "8b", 0.219, 0.1229, 0.6548]]}}, "values": {"volume_Å3_per_atom": 12.04, "density_g_per_cm3": 2.76, "formation_energy_eV_per_atom": -1.587, "band_gap_eV": 5.1, "least_direct_gap_eV": 5.1, "magnetic_order": "none"}, "measured": ["Measured at an unlisted temperature: a = 8.872 Å, b = 5.492 Å and c = 4.849 Å (Sjöberg et al., Acta Crystallographica C, 1991; COD 2000185). The relaxed volume is 1.9% larger. In the measured cell, the relaxed fractional coordinates put every atom within 0.03 Å of its measured place."], "notes_on_the_results": {"notes": ["Relaxed Si₂ON₂: space group Cmc2_1, 10 atoms in the primitive cell, 12.04 Å³ per atom, 2.76 g/cm³", "Neighbours: Si has 1 O at 1.64 Å and 3 N (2 at 1.73 and 1 at 1.74 Å) [SiON₃ tetrahedron]. O has 2 Si at 1.64 Å (149° apart). N has 3 Si (2 at 1.73 and 1 at 1.74 Å). The shortest Si–Si distance is 2.96 Å.", "Formation energy: −1.587 eV per atom, from Si (space group Fd-3m), O₂ molecules and N₂ molecules.", "Magnetism: no moments survive from a start with parallel spins.", "Band gap (BEEF-vdW): 5.10 eV, direct, at Γ."]}, "run_times": {"this_calculation": ["VASP, BEEF-vdW single point, 2 runs (10 atoms): 36 s (48 k-points, spin-polarised, light settings) and 88 s (180 k-points) on 16 vCPUs (AMD EPYC).", "The learned potential PET-OMat, finite-difference Hessian to precondition DFT's relaxation (10 atoms): 13 s on 4 vCPUs (AMD EPYC).", "VASP, BEEF-vdW relaxation (10 atoms, 48 k-points, 4 steps): 1.9 min on 16 vCPUs (AMD EPYC).", "VASP, BEEF-vdW single point with band energies (10 atoms, 72 k-points, bands at 104 k-points): 73 s on 16 vCPUs (AMD EPYC).", "Together these used 83 vCPU-minutes."]}}